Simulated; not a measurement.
{"what": "The passage of one In atom through monolayer 1T-HfSe₂ with two Se vacancies, one in each face and as close as they can be.", "series": ["Metals through monolayer 1T-HfSe₂ with two Se vacancies, one in each face and as close as they can be (the metal changes)", "In through openings in monolayer 1T-HfSe₂ (the opening changes)", "In through sheets with two chalcogen vacancies, one in each face and as close as they can be (the sheet changes)"], "method": "Plane-wave PAW DFT in our DFT code, with a smooth cutoff about 450 eV, Gaussian smearing of 0.01 eV, a dipole correction and a search for lower electronic states at each minimum and top. Structures, and every value that names no other method, are from r²SCAN+rVV10 on Γ alone, at its own lattice constant. The values of HSE06+rVV10, rev-vdW-DF2, RPBE are single points at those structures, and not their own minima or saddles. HSE06's rVV10 has our DFT code's own fitted damping. RPBE has no dispersion. Each value under energies includes the change that r²SCAN+rVV10 gave on a Γ-centred 3×3 k-mesh. The periodic cell is neutral, with one guest, and the sheet free-standing, with no substrate, metal film or field. Energies are static, with no zero-point or thermal terms, and with collinear spin and no spin–orbit coupling.", "search": "The learned potential PET-MAD-S 1.6 proposed the structures: it dropped the atom on up to ten spots of each face (or of one, where they're alike) and put it at 16 random places in the sheet, all within 3.5 Å of the defect's middle, and relaxed 4 ways through, of which 1 had its minima relaxed in DFT. The minima and tops given here were then relaxed in r²SCAN+rVV10, with every atom free and the cell fixed, the tops by a climbing elastic band. The atom was also dropped into the widest channel in r²SCAN+rVV10 itself. The path is the lowest over all those hops, which may be joined through copies by symmetry. Hops that looked far lower than the highest weren't climbed. No path was tried on which the atom stays behind in place of one of the sheet's, so a lower route may exist. The landings and the path were chosen on the coarser k-mesh. In choosing the deepest minimum, one more within 0.15 eV of the lowest was also compared on the finer one.", "lab_check": "The barriers are unchecked, as we found no measured one for a metal's passage through a known opening. Against related measurements, mostly on supported sheets or bulk crystals, r²SCAN+rVV10 missed two of our marks. Taking a top under the free atom's energy plus 0.3 eV as passable, it gave 4 of 5 reported outcomes (3 of them inferred with DFT's help), but not the only one that was blocked, Au at bilayer silica. For K on graphene it gave a binding 46% (0.46 eV) stronger, and a height just over 7% lower, than those on graphite, against marks of 25% and 7%. It met our marks on 6 bond lengths in graphene's holes (1.2% off on average; 4 are EXAFS fits of N-doped carbon powders) and on adatoms' sites and magnetism (5 of 6 right, but not Co's site).", "known_errors": "The search can miss a lower path or minimum. A second one, with other random starts and twice the effort, moved 5 of 58 random cases' barriers by over 0.1 eV: one down by 0.4 eV (53%), and four up by 8 to 14%. Another learned potential led DFT to a barrier over 0.1 eV lower in 2 of 27 (by 4 to 5%), and to such a deeper minimum in 1 of 28 (by 7% of its binding). Cells about twice as large moved 10 barriers by 0.05 eV on average (1.5% of their mean, but 45% of the smallest), and their binding energies by up to 7%, though the cases that depend most on the k-mesh weren't among them. In 4 cases VASP, on the same structures, differed by up to 0.02 eV in the barrier (at most 8%) and up to 0.13 eV in the binding energy (29% of that one).", "definitions": "A minimum counts if the guest has pulled none of the sheet's atoms from its place and lies within 4.3 Å of the defect's axis, or else only where no other was found. A landing is the lowest such one that an atom dropped from that side relaxed into, which can lie within the sheet, or at which the proposed paths stopped at over 2.1 Å from the middle on that side, if the way from there has the same top. A barrier is the path's top over that landing, so it leaves out the energy to get away again afterwards. The binding energy is the free atom's and the empty sheet's, less that of the deepest minimum that counts, which needn't lie on the path. A height is over the sheet's middle plane, as that lies about the atom. The solid metal is tetragonal In.", "doubts": ["Some of these results are doubtful; see the notes after them."], "empty_sheet": {"cell": "Hf16Se30", "unstrained_lattice_constant_A": 3.755, "faces_are_alike": true, "widest_straight_channel_radius_to_the_nuclei_A": 2.28, "cell_moment_muB": {"r²SCAN+rVV10": 2.0, "HSE06+rVV10": 2.0, "rev-vdW-DF2": 2.0, "RPBE": 2.0}, "about_the_moments": "On the finer k-mesh r²SCAN+rVV10 gives the cell 1.78 μB, so these moments, and the splitting of any levels, come partly from the coarser one.", "highest_filled_and_lowest_empty_level_from_the_upper_vacuum_eV": {"r²SCAN+rVV10": [-4.89, -4.8], "HSE06+rVV10": [-4.94, -4.68]}, "about": "This is the lowest form that was found from starts near the plain cut. One whose atoms have hopped to other sites could be lower.", "largest_move_as_the_opening_relaxed_A": 0.4}, "free_atom_moment_muB": {"r²SCAN+rVV10": 1.0, "HSE06+rVV10": 1.0, "rev-vdW-DF2": 1.0, "RPBE": 1.0}, "energies": {"barrier_from_above_eV": {"r²SCAN+rVV10": 0.74, "HSE06+rVV10": 0.72, "rev-vdW-DF2": 0.83, "RPBE": 1.22}, "binding_energy_eV": {"r²SCAN+rVV10": 2.31, "HSE06+rVV10": 2.39, "rev-vdW-DF2": 2.27, "RPBE": 1.72}, "top_over_the_free_atom_eV": {"r²SCAN+rVV10": -1.57, "HSE06+rVV10": -1.67, "rev-vdW-DF2": -1.45, "RPBE": -0.5}, "deepest_minimum_over_the_solid_metal_eV": {"r²SCAN+rVV10": 0.33}, "top_over_the_solid_metal_eV": {"r²SCAN+rVV10": 1.07}, "deepest_minimum_over_an_adatom_on_the_perfect_sheet_eV": {"r²SCAN+rVV10": -0.14, "HSE06+rVV10": -0.2, "rev-vdW-DF2": -0.07, "RPBE": -0.02}, "top_over_an_adatom_on_the_perfect_sheet_eV": {"r²SCAN+rVV10": 0.6, "HSE06+rVV10": 0.52, "rev-vdW-DF2": 0.76, "RPBE": 1.2}}, "agreement": {"barrier_from_above": "The 4 functionals span 0.50 eV (68% of r²SCAN+rVV10's value), and agree on the sign.", "binding_energy": "The 4 functionals span 0.67 eV (29% of r²SCAN+rVV10's value), and agree on the sign.", "top_over_the_free_atom": "The 4 functionals span 1.17 eV (75% of r²SCAN+rVV10's value), and agree on the sign."}, "rates": {"about": "log₁₀ of the passages a second of an atom at the upper landing, by Arrhenius's law with an assumed, and not calculated, attempt frequency of 10¹³ per second. It leaves out getting away on the far side, and the atom's leaving by easier ways.", "at_100_C": {"r²SCAN+rVV10": 3.0, "HSE06+rVV10": 3.3, "rev-vdW-DF2": 1.8, "RPBE": -3.5, "spread_in_decades": 6.8}, "at_400_C": {"r²SCAN+rVV10": 7.5, "HSE06+rVV10": 7.6, "rev-vdW-DF2": 6.8, "RPBE": 3.9, "spread_in_decades": 3.7}}, "landing_from_above": {"height_A": 2.63, "nearest_neighbours_A": {"Se": [3.22, 3.22], "Hf": [3.35]}, "guest_hirshfeld_moment_muB": 0.27, "guest_bader_charge_e": 0.22, "largest_move_of_a_sheet_atom_A": 0.24, "cell_moment_muB": {"r²SCAN+rVV10": 1.0, "HSE06+rVV10": 1.0, "rev-vdW-DF2": 1.0, "RPBE": 1.0}, "highest_filled_and_lowest_empty_level_from_the_upper_vacuum_eV": {"r²SCAN+rVV10": [-4.79, -4.69], "HSE06+rVV10": [-4.83, -4.56]}}, "top_of_the_path": {"height_A": -0.0, "nearest_neighbours_A": {"Hf": [2.7, 2.71]}, "guest_hirshfeld_moment_muB": 0.28, "guest_bader_charge_e": -0.15, "largest_move_of_a_sheet_atom_A": 0.59, "cell_moment_muB": {"r²SCAN+rVV10": 1.0, "HSE06+rVV10": 1.0, "rev-vdW-DF2": 1.0, "RPBE": 1.0}, "about_the_moments": "On the finer k-mesh r²SCAN+rVV10 gives the cell 0.78 μB, so these moments, and the splitting of any levels, come partly from the coarser one.", "highest_filled_and_lowest_empty_level_from_the_upper_vacuum_eV": {"r²SCAN+rVV10": [-5.06, -4.88], "HSE06+rVV10": [-5.14, -4.77]}, "energy_of_bending_the_sheet_alone_eV": 0.6}, "path": {"about": "From above to below, in r²SCAN+rVV10, without the finer mesh. Energies count from the landing from above, and the images' include the smearing's entropy.", "steps": [{"minimum_eV": 0.0, "height_A": 2.63, "nearest_neighbours_A": {"Se": [3.22, 3.22], "Hf": [3.35]}}, {"hop": "climbed", "top_eV": 0.94, "images_height_A": [2.63, 2.53, 1.96, 1.04, -0.0, -0.96, -1.92, -2.54, -2.63], "images_eV": [0.0, 0.03, 0.2, 0.44, 0.94, 0.49, 0.21, 0.03, 0.0], "images_cell_moment_muB": [1.0, 1.0, 1.0, 1.0, 1.0, 1.0, 1.0, 1.0, 1.0]}, {"minimum_eV": 0.0, "height_A": -2.63, "nearest_neighbours_A": {"Se": [3.22, 3.22], "Hf": [3.35]}}], "crosses_this_far_from_the_axis_A": 0.1}, "structures": {"about": "Cartesian positions in Å, from r²SCAN+rVV10, of the guest and of 24 of the sheet's atoms about its way.", "cell": [[15.019, 0.0, 0.0], [-7.51, 13.007, 0.0], [0.0, 0.0, 17.0]], "empty": ["Hf -1.10 1.91 0.00", "Hf -2.87 4.96 0.00", "Se -0.92 3.84 1.60", "Se -2.86 2.72 -1.60", "Hf 2.87 -4.96 0.00", "Hf 1.10 -1.91 0.00", "Se 2.86 -2.72 1.60", "Se 0.92 -3.84 -1.60", "Hf 3.10 1.79 -0.24", "Se 4.64 0.57 1.47", "Se 2.68 -0.51 -1.49", "Hf 0.95 4.90 -0.06", "Se 2.81 3.73 1.47", "Se 0.90 2.58 -1.49", "Hf 4.72 -1.63 -0.06", "Se 4.85 2.80 -1.69", "Se -4.85 -2.80 1.69", "Hf -4.72 1.63 0.06", "Se -2.68 0.51 1.49", "Se -4.64 -0.57 -1.47", "Hf -0.95 -4.90 0.06", "Hf -3.10 -1.79 0.24", "Se -0.90 -2.58 1.49", "Se -2.81 -3.73 -1.48"], "landing_from_above": ["In 1.52 0.88 2.50", "Hf -0.97 1.85 0.00", "Hf -2.86 4.94 0.02", "Se -0.87 3.80 1.60", "Se -2.82 2.70 -1.53", "Hf 2.85 -4.95 0.02", "Hf 1.12 -1.76 0.01", "Se 2.86 -2.66 1.60", "Se 0.92 -3.79 -1.53", "Hf 2.95 1.70 -0.41", "Se 4.54 0.57 1.43", "Se 2.76 -0.59 -1.66", "Hf 0.95 4.93 -0.10", "Se 2.77 3.65 1.43", "Se 0.86 2.69 -1.66", "Hf 4.74 -1.64 -0.10", "Se 4.84 2.79 -1.70", "Se -4.85 -2.80 1.73", "Hf -4.71 1.63 0.09", "Se -2.63 0.51 1.50", "Se -4.63 -0.56 -1.44", "Hf -0.94 -4.89 0.09", "Hf -3.10 -1.79 0.27", "Se -0.87 -2.54 1.50", "Se -2.80 -3.73 -1.44"], "top_of_the_path": ["In -0.05 0.09 0.00", "Hf -1.40 2.42 0.00", "Hf -2.90 5.02 0.00", "Se -0.93 4.13 1.79", "Se -3.12 2.87 -1.79", "Hf 2.95 -5.11 0.00", "Hf 1.30 -2.26 0.00", "Se 3.04 -2.87 1.68", "Se 0.96 -4.06 -1.68", "Hf 3.01 1.73 -0.18", "Se 4.61 0.54 1.52", "Se 2.73 -0.60 -1.46", "Hf 0.95 4.95 0.10", "Se 2.80 3.70 1.55", "Se 0.82 2.69 -1.41", "Hf 4.77 -1.67 0.01", "Se 4.76 2.76 -1.63", "Se -4.77 -2.75 1.63", "Hf -4.76 1.65 -0.10", "Se -2.74 0.63 1.41", "Se -4.60 -0.58 -1.55", "Hf -0.94 -4.97 -0.01", "Hf -3.01 -1.75 0.18", "Se -0.85 -2.67 1.46", "Se -2.77 -3.72 -1.51"]}, "notes_on_the_results": {"doubts": ["The finer k-mesh moved r²SCAN+rVV10's barrier from 0.93 to 0.74 eV, so it probably depends on the cell's size too. On that mesh the guest leaves a band partly filled, which at this coverage costs an energy that a lone atom wouldn't pay."]}, "run_times": ["relaxation with r²SCAN+rVV10 in our DFT code (3 atoms): 8 s on 8 vCPUs (AMD EPYC).", "starting structures, relaxed by the learned potential PET-MAD-S 1.6 (46 atoms): 51 s on 4 vCPUs (AMD EPYC).", "r²SCAN+rVV10 relaxations in our DFT code, with searches for lower electronic states, 19 runs (46 to 47 atoms): 120 to 1,192 s each on 16 vCPUs (AMD EPYC, AMD EPYC 9755, Intel Xeon).", "a search for resting places and paths, by the learned potential PET-MAD-S 1.6 (47 atoms): 201 s on 8 vCPUs (AMD EPYC).", "r²SCAN+rVV10 climbing elastic band in our DFT code, with a search for lower electronic states at its top (47 atoms): 6,150 s on 16 vCPUs (Intel Xeon).", "single points in our DFT code, with searches for lower electronic states, by r²SCAN+rVV10, rev-vdW-DF2, RPBE, 5 runs (1 to 47 atoms): 237 to 2,638 s each on 16 vCPUs (AMD EPYC, AMD EPYC 9755, Intel Xeon).", "HSE06+rVV10 single point in our DFT code, started from r²SCAN+rVV10's, with searches for lower electronic states, 3 runs (1 to 47 atoms): 30 to 86 s each on one H100.", "single points in our DFT code, with searches for lower electronic states, by r²SCAN+rVV10 (46 atoms): 172 s on 16 vCPUs (Intel Xeon).", "HSE06+rVV10 single point in our DFT code, started from r²SCAN+rVV10's, with searches for lower electronic states (46 atoms): 49 s on one H200.", "r²SCAN+rVV10 relaxation of the solid metal in our DFT code (1 atoms): 17 s on 8 vCPUs (AMD EPYC)."]}